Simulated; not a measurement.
{"formula": "Hf2Co5B4", "space_group": "Fmmm", "property": "magnetic ground state among collinear orders", "method": {"name": "r²SCAN", "program": "dft", "known_error": "On metals of V to Ni other than oxides and halides in our tests, it told rightly whether a magnet has a net moment or is an antiferromagnet in 82 of 96, made strong magnets' net moments 14% too large on average, and gave moments to 13 of 22 that have no magnetic order. Its competing phases and elements may have used any of our builds. Put on one zero, their energies agreed within 0.13 meV per atom in nine of ten, but about one magnetic run in fifty ended in another state."}, "notes": ["The moments are spins alone, and a site's is that within a sphere whose radius is about 0.4 of its atom's shortest bond.", "A label such as Co2 counts that element's sites, in the structure's order.", "The values with spin–orbit coupling rest on a further run, with no atom moved and the spins started along c. All the others leave it out.", "r²SCAN puts the magnetic metals Cr, Fe and Co too low in energy beside many of their compounds, so one that has been made can seem unstable, most of all where that element is among its competing phases.", "Plain r²SCAN's moments in the antiferromagnetic metals that we tested were about right where the measured ones are large, but 1 to 2 μB too high where those are about 2 μB or less. Plain r²SCAN also gives moments, small or large, to many metals that have no magnetic order."], "caution": "Some of these results are doubtful; see the notes after them.", "structure": {"cell": {"a": 4.847, "b": 8.608, "c": 10.845}, "sites": [["Hf", "8i", 0, 0, 0.3579], ["Co", "4a", 0, 0, 0], ["Co", "8e", 0.25, 0.25, 0], ["Co", "8f", 0.25, 0.25, 0.25], ["B", "16m", 0, 0.1423, 0.1381]], "relaxed_in": "r²SCAN", "starting_structure": "a guess, made by putting other elements into a known structure and scaling its cell"}, "values": {"magnetic_order": "antiferromagnetic", "kind_of_order_is_decided_in_this_method": true, "net_moment_μB_per_formula_unit": 0.0, "site_moments_μB": {"Co2": [0.57, -0.57], "Co3": [0.36, -0.36]}, "with_spin_orbit": {"sizes_of_spin_moments_μB": {"Co": {"from": 0.0, "to": 0.55}}}, "without_it_on_the_same_k_points": {"sizes_of_spin_moments_μB": {"Co": {"from": 0.0, "to": 0.55}}}, "list_of_orders": [{"order": "the ground state's order (spins opposed in all of the Co2–Co2 pairs at 2.42 Å)", "energy_meV_per_magnetic_atom": -7.8}, {"order": "parallel spins (0.3 μB on Co)", "energy_meV_per_magnetic_atom": 0}]}, "ground_state": {"method": "r²SCAN", "program": "dft", "energy_above_hull_meV_per_atom": 111}, "notes_on_the_results": {"notes": ["By their coarse meshes of k-points, the list's energies can be several meV off.", "Spins are opposed in all of the Co2–Co2 pairs at 2.42 Å and in all of the Co3–Co3 pairs at 2.42 Å. The spins form alternating (100) layers, 2.4 Å apart.", "This is the lowest state found from 17 collinear starts. The list's distances and energies, per magnetic atom, are from rougher runs with fewer k-points, on one structure close to the final one. With the two compared states relaxed and with the full k-points, this state lies 6.8 meV per magnetic atom below the state without moments. The atoms that count as magnetic here are 4/5 of the Co."]}}